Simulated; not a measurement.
{"formula": "CaIn6Bi2", "space_group": "C2/m", "property": "electric field gradients and quadrupole couplings", "method": {"name": "r²SCAN+rVV10", "program": "dft", "known_error": "In our tests on 74 crystals, 83 quadrupole couplings of various elements lay typically 10% from the measured ones, and within 25% four times in five, though small ones can be far off."}, "notes": ["The gradients are for atoms at rest. Vzz is the tensor's principal value of largest size. A coupling is the size of eQVzz/h, for the isotope's tabulated quadrupole moment Q (Stone, IAEA, INDC(NDS)-0833, 2021, and for Bi arXiv:2503.19488). A site's number counts its element's sites in the structure's order. The gradients are calculated with harder PAW data than usual, which can change the gradients at elements other than Bi by about a tenth.", "Spin–orbit coupling is left out, which can move the gradients at and beside In and Bi. In our tests it moved some heavy elements' by next to nothing, and Bi's in Bi₂Se₃ by over half."], "caution": "Some of these results are doubtful; see the notes after them.", "values": {"sites": {"Ca": {"Vzz_1e21_V_per_m2": 1.36, "asymmetry": 0.36, "isotope": "43Ca", "quadrupole_coupling_size_MHz": 1.34, "highest_NQR_line_MHz": 0.283}, "In1": {"Vzz_1e21_V_per_m2": -13.8, "asymmetry": 0.56, "isotope": "115In", "quadrupole_coupling_size_MHz": 258, "highest_NQR_line_MHz": 41.9}, "In2": {"Vzz_1e21_V_per_m2": 2.8, "asymmetry": 0.93, "isotope": "115In", "quadrupole_coupling_size_MHz": 52.2, "highest_NQR_line_MHz": 8.06}, "In3": {"Vzz_1e21_V_per_m2": 8.33, "asymmetry": 0.4, "isotope": "115In", "quadrupole_coupling_size_MHz": 155, "highest_NQR_line_MHz": 25.6}, "Bi": {"Vzz_1e21_V_per_m2": 35.7, "asymmetry": 0.44, "Vzz_axis": "at 62° to its shortest bond (to In)", "isotope": "209Bi", "quadrupole_coupling_size_MHz": 365, "highest_NQR_line_MHz": 59.8}}}, "structure": {"cell": {"a": 13.482, "b": 4.573, "c": 8.339, "beta": 89.28}, "sites": [["Ca", "2a", 0, 0, 0], ["In", "4i", 0.1509, 0, 0.7008], ["In", "4i", 0.189, 0, 0.3549], ["In", "4i", 0.3199, 0, 0.0399], ["Bi", "4i", 0.4559, 0, 0.7167]], "relaxed_in": "r²SCAN+rVV10", "starting_structure": "a calculated one from the Alexandria database"}, "ground_state": {"method": "r²SCAN+rVV10", "program": "dft", "energy_above_hull_meV_per_atom": 65, "magnetic_order": "none"}, "notes_on_the_results": {"notes": ["By Löwdin's projections, Bi's p orbital along the axis of Vzz holds 0.99 electrons, and the two across it 1.13 each on average. These counts move charge from anions to cations, so they compare only between sites with like neighbours, and to about 0.03 electron. In our tests an imbalance of under 0.2 electron followed the gradient poorly.", "At Ca, In1, In2 and In3, a coarser mesh of k-points may change the gradient by up to a quarter, or by 0.04 × 10²¹ V/m² where it is small.", "Where the asymmetry is near 1, Vzz's sign and axis say little.", "The remaining notes are on the crystal's structure and ground state.", "The crystal's relaxation moved far from the starting structure."]}, "run_times": {"this_property": ["r²SCAN+rVV10 single point with electric field gradients, 2 runs (9 atoms, 800 eV cutoff): 37 s (750 k-points) and 56 s (1,512 k-points) on 16 vCPUs (AMD EPYC).", "r²SCAN+rVV10 single point (9 atoms, 384 k-points): 9 s on 16 vCPUs (AMD EPYC).", "Together these used 27 vCPU-minutes."]}}